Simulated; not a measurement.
{"formula": "BiSnSbO6", "space_group": "P-31c", "property": "point defect", "of": {"defect": "Sb vacancy"}, "method": {"name": "HSE06 supercell at one k-point, with the atoms held where r²SCAN left them after a search in PBEsol, and corrected for its size", "program": "VASP 6.6.1, with our DFT code for the band gap and the permittivities, and pydefect 0.10.1 for the correction"}, "notes": ["Charges from +3 to −5 were calculated, in a supercell of 72 atoms whose images lie 9.9 Å apart. There, at one mean-value k-point, away from Γ, VASP relaxed 73 defect structures with PBEsol, and then, with r²SCAN, the best at each charge that the defect held. A relaxation stops, often at its first step in the second functional, once it is predicted to gain under 4 meV more in the first or 8 meV in the second, and that gain is counted. One that runs out of steps may have up to 50 meV left. The size correction (after Kumagai and Oba) uses a static permittivity of 23 to 24 by axis.", "Only the nearest neighbours are listed, so longer bonds may be left out.", "The remaining notes are on the crystal's structure and ground state.", "With spin–orbit coupling a gap in r²SCAN is usually too narrow, so it needn't be nearer the real one than the gap without."], "caution": "Some of these results are doubtful; see the notes after them.", "values": {"host_band_gap_eV": 3.44, "stable_charges": null, "transition_levels": [{"charges": "+2/0", "above_valence_band_eV": null, "below_conduction_band_eV": null}, {"charges": "0/-1", "above_valence_band_eV": 0.99, "below_conduction_band_eV": 2.45}, {"charges": "-1/-2", "above_valence_band_eV": 1.0, "below_conduction_band_eV": 2.44}, {"charges": "-2/-3", "above_valence_band_eV": 1.27, "below_conduction_band_eV": 2.17}, {"charges": "-3/-5", "above_valence_band_eV": null, "below_conduction_band_eV": null}]}, "structure": {"cell": {"a": 5.359, "c": 9.925}, "sites": [["Bi", "2b", 0, 0, 0], ["Sn", "2c", "1/3", "2/3", 0.25], ["Sb", "2d", "2/3", "1/3", 0.25], ["O", "12i", 0.0104, 0.3699, 0.6395]], "relaxed_in": "r²SCAN", "starting_structure": "a calculated one from the Alexandria database"}, "ground_state": {"method": "r²SCAN", "program": "our DFT code", "energy_above_hull_meV_per_atom": 29, "magnetic_order": "none"}, "notes_on_the_results": {"notes": ["VASP then ran HSE06 on eight of the defect's structures and on the perfect cell, with the atoms held. Those are the states that were stable in r²SCAN or might become so, and the hybrid hasn't tested any other charge. The valence-band top is the perfect cell's highest level, moved by r²SCAN's step from its k-point to the true top, and the gap of 3.4 eV is HSE06's by our DFT code. These values leave out spin–orbit coupling, which narrows the ground state's gap by 0.38 eV.", "A hybrid can put a charge's structures and spins in another order than r²SCAN does, and tends to favour bonds between anions. So any other one that r²SCAN had relaxed was to be repeated too, if by r²SCAN's differences of energy it would come within 0.2 eV of being stable in HSE06, within 0.5 eV at a charge that HSE06 hadn't yet run, or within 0.8 eV where it has more such bonds than r²SCAN's choice. One such state at a charge of +1 was left out, since r²SCAN holds its carriers only loosely. It may be stable all the same. No other came so near.", "As the Fermi level rises through the gap, the defect's charge seems to go from +2 to 0, then −1, then −2, then −3, then −5. (+2/0) isn't settled: at a charge of +1, a further electron may well be held like the one before it, but this method can't show by how much. Whatever that state's energy, the charges +2 and 0 cross 0.24 eV above the valence-band top and 3.20 eV below the conduction-band bottom. The charge of 0 may not be stable at all, since the state at a charge of +1 may lie lower. (0/−1) lies 0.99 eV above the valence-band top and 2.45 eV below the conduction-band bottom. (−1/−2) lies 1.00 eV above the valence-band top and 2.44 eV below the conduction-band bottom. (−2/−3) lies 1.27 eV above the valence-band top and 2.17 eV below the conduction-band bottom.", "At a charge of −5, its 6 nearest O (at first 1.99 Å away) move about 0.25 Å outwards. At a charge of −3, its 6 nearest O (at first 1.99 Å away) move by up to 0.3 Å outwards and 0.2 Å inwards, and two O have formed a bond of 1.46 Å. At a charge of −2, with one unpaired electron and 93% of the atoms' spin on two O, its 6 nearest O (at first 1.99 Å away) move by up to 0.3 Å outwards and 0.3 Å inwards, and two O have formed a bond of 1.36 Å. At a charge of −1, one O atom nearby moves 1.8 Å, into the empty site, and then has 2 O at 1.44 to 1.52 Å. At a charge of 0, with one unpaired electron and 72% of the atoms' spin on two O, one O atom nearby moves 2.0 Å, into the empty site, and then has 2 O at 1.39 Å.", "At a charge of −2, HSE06 leaves a force of 2.0 eV/Å, net of any in the perfect cell, on an atom, so that state might gain up to some tenths of an eV by relaxing.", "At a charge of −3 or above, the vacancy's holes can bond the anions around it in many ways. So further starting structures brought those anions together, or moved one towards the empty site. The most promising new structures, if any, were also relaxed in r²SCAN, and count where it finds them clearly lower. A still lower one isn't ruled out. At a charge of −5 the correction for the cell's size is 3.5 eV. It takes the charge as a point, and hasn't been tested here at so high a charge, so what rests on that state is less sure than usual.", "The study in r²SCAN has these doubts, which the hybrid hasn't tested. With the Fermi level at the conduction-band bottom, Sn on Sb's site and a distant vacancy of Sn together cost 1.6 eV less, so there this vacancy may turn into such a pair.", "The charge −1 is stable by only 0.01 eV, which is within this method's error, so it may not be stable at all. In such a compound of Bi, HSE06's gap may be too wide as well as too narrow, and the levels' depths err with it.", "Separate calculations, on this crystal or similar ones, suggest that, at a charge of +1, −3, −4 or −5, the vacancy may have a lower structure than this search found, in which an atom of another element has left its own site for the empty one. So a level may be off by some tenths of an eV. The values and notes are for the structures that were found, which may persist behind a barrier that wasn't calculated.", "At one or more charges, the potentials at the distant atoms, on which the correction for the supercell's size is aligned, disagree among themselves. So that correction is unusually uncertain there, and the values that it's likeliest to spoil aren't given.", "The remaining notes are on the crystal's structure and ground state.", "Without spin–orbit coupling, a wide gap in r²SCAN of an oxide of Bi is typically within about 10% of the measured edge of absorption."], "on_the_method": {"known_error": "This sort of defect wasn't checked systematically, but donors' levels deeper than 0.1 eV were 0.3 eV from measured ones on average, and anion vacancies' 0.5 eV."}}, "run_times": {"this_property": ["Our DFT code, r²SCAN single point (18 atoms, 48 k-points): 13 s on 4 vCPUs (AMD EPYC).", "Our DFT code, HSE06 single point (18 atoms, 48 k-points): 42 s on 16 vCPUs (AMD EPYC).", "Our DFT code, r²SCAN single point with band energies (18 atoms, 75 k-points, bands at 4 k-points): 10 s on 4 vCPUs (AMD EPYC).", "Our DFT code, r²SCAN DFPT Γ-point phonons, permittivity and Born charges with their ground state (18 atoms, 48 k-points, further k-points of its own for the field's response): 47 s on 16 vCPUs (AMD EPYC).", "pydefect, finite-size charge corrections, 95 runs: 2 to 4 s each on 4 vCPUs, summing to 3.6 min.", "Its runs, timed or not, include those on the perfect crystal, and the semilocal search for the defect's structures."]}}